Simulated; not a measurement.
{"formula": "CsCuF3", "space_group": "I4/mcm", "property": "relaxed structure and formation energy", "method": {"name": "r²SCAN", "program": "dft", "known_error": "On oxides and halides in our tests, it missed measured formation enthalpies by 0.07 eV per atom and volumes by 1% on average. Its competing phases and elements may have used any of our builds. Put on one zero, their energies agreed within 0.13 meV per atom in nine of ten, but about one magnetic run in fifty ended in another state."}, "notes": ["A learned potential took the relaxation's first steps, and DFT finished it. No distortion of lower symmetry was looked for, except any that an order of spins or orbitals brings, so the crystal may be unstable against one.", "The hull is built from a list of measured and predicted phases of these elements, in the same method. Most of those were relaxed by a learned potential and then loosely by DFT, which in a few left the potential's cell as it was.", "In our tests the cohesive energies of 22 transition metals missed by 0.4 eV per atom on average, and a compound carries its elements' errors in proportion.", "A label such as F1 counts that element's sites, in the structure's order.", "The formation energy is relative to bcc Cs, fcc Cu and F₂ molecules.", "Its gap is called direct or indirect in the zone of the magnetic cell, which is twice as large as the crystal's primitive cell and folds its bands.", "r²SCAN can choose the wrong magnetic order, or give one to a crystal that really has none."], "caution": "Some of these results are doubtful; see the notes after them.", "values": {"formation_energy_eV_per_atom": -2.352, "energy_above_hull_meV_per_atom": 0, "cohesive_energy_eV_per_atom": 3.8, "band_gap_eV": 1.94, "gap_is_direct": false, "least_direct_gap_eV": 1.97, "density_g_per_cm3": 5.15, "volume_Å3_per_atom": 16.35, "magnetic_order": "antiferromagnetic", "kind_of_order_is_decided_in_this_method": true, "net_moment_μB_per_formula_unit": 0.0, "dimensions_of_bonding": 3, "is_polar": false, "nearest_neighbours_Å": {"Cu–F": 1.85, "Cs–F": 3.04}, "neighbours": {"Cs": "12 F (8 at 3.04 and 4 at 3.22 Å) [distorted CsF₁₂ cuboctahedron]", "Cu": "4 F (2 at 1.85 and 2 at 1.97 Å) [CuF₄ square]", "F1": "2 Cu at 1.97 Å (180° apart) and 4 Cs at 3.22 Å", "F2": "1 Cu at 1.85 Å and 4 Cs at 3.04 Å"}, "shortest_distances_of_other_pairs_Å": {"Cs–Cu": 3.78, "Cs–Cs": 3.94, "Cu–Cu": 3.94}, "lowest_mixture_of_other_formulas": [{"formula": "Cs7Cu6F19", "space_group": "P2_1/c", "share_of_atoms": 0.8, "formation_energy_eV_per_atom": -2.393, "structure_is_from": "the Materials Project"}, {"formula": "CsCu2F5", "space_group": "P2_1/c", "share_of_atoms": 0.2, "formation_energy_eV_per_atom": -2.166}], "energy_above_that_mixture_meV_per_atom": -4}, "structure": {"cell": {"a": 6.445, "c": 7.874}, "sites": [["Cs", "4a", 0, 0, 0.25], ["Cu", "4d", 0, 0.5, 0], ["F", "4b", 0, 0.5, 0.25], ["F", "8h", 0.2031, 0.7031, 0]], "relaxed_in": "r²SCAN", "before_relaxation": {"source": "a calculated one, made by putting other elements into a structure from the Materials Project or the Crystallography Open Database and relaxing it with the learned potential PET-OMat", "space_group": "I4/mcm", "cell": {"a": 6.672, "c": 7.941}, "sites": [["Cs", "4a", 0, 0, 0.25], ["Cu", "4d", 0, 0.5, 0], ["F", "4b", 0, 0.5, 0.25], ["F", "8h", 0.1973, 0.6973, 0]]}}, "notes_on_the_results": {"notes": ["Through its 4 F, Cu shares corners with 2 Cu (Cu–F–Cu 180°). That count leaves out Cs.", "Another structure of this formula, one built by analogy with a form of KCuF₃, in space group P4/mbm, lies 1 meV per atom above the crystal, which counts as a tie, and has nearly the same volume.", "The relaxed crystal is itself among the listed phases, one built by analogy with a form of RbCuF₃.", "Without a U, the gap in r²SCAN of a compound with moments on an open d shell can be several times too narrow."]}, "run_times": {"relaxation_and_ground_state": ["r²SCAN single point, 10 runs: from 8 s (10 atoms, 5×5×5 k-mesh, light settings) to 34 s (20 atoms, 64 k-points, spin-polarised, light settings) on 4 vCPUs (Intel Xeon), summing to 3.4 min.", "r²SCAN single point, 2 runs (20 atoms, spin-polarised): 7 s (64 k-points, light settings) and 7 s (108 k-points) on 16 vCPUs (AMD EPYC).", "r²SCAN relaxation, 2 runs (spin-polarised, 6 steps): 7 s (20 atoms, 36 k-points) and 8 s (10 atoms, 5×5×5 k-mesh) on 16 vCPUs (AMD EPYC).", "r²SCAN single point with band energies, 3 runs (20 atoms, 108 k-points, spin-polarised): from 10 s (bands at 5 k-points) to 16 s (bands at 22 k-points) on 16 vCPUs, summing to 39 s.", "Together these used 32 vCPU-minutes."]}}